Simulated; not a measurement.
{"formula": "BiMoO4F", "space_group": "C2/m", "property": "surface energy and band edges", "of": {"face": "(0 0 1)", "termination": "Bi, with O2F at 0.25 Å beneath it as cut"}, "method": {"name": "r²SCAN on a slab, with HSE06 for the band edges that are marked so", "program": "dft", "known_error": "In our tests on ten faces, ionisation energies were on average 0.4 eV off in HSE06 and 0.8 in r²SCAN, and up to 1.1 and 1.7 too low (MgO), and seven faces' affinities 0.3 and 0.4 eV off on average, and up to 0.9 and 1.2; the surface energy is untested."}, "notes": ["The cut breaks 5.5 Bi–F (2.39 Å) bonds per nm², besides 11.0 Bi–O (2.97 Å) contacts, for the two new faces together.", "The slab is bare and stoichiometric. A learned potential (PET-OMat) chose its cut and starting positions, from which r²SCAN relaxed it, with its middle held. A reconstruction may have been missed.", "The remaining notes are on the crystal's structure and ground state.", "With spin–orbit coupling a gap in r²SCAN is usually too narrow, so it needn't be nearer the real one than the gap without."], "values": {"surface_energy_J_per_m2": 0.33, "ionisation_energy_eV": 6.98, "electron_affinity_eV": 3.22, "ionisation_energy_hse06_eV": 7.52, "electron_affinity_hse06_eV": 2.91, "gap_at_face_eV": 3.77, "tensile_surface_stress_averaged_over_directions_N_per_m": 0.2, "outer_atoms_move_out_from_slab_middle_A": {"Bi": -0.09}}, "structure": {"cell": {"a": 9.781, "b": 7.446, "c": 7.134, "beta": 107.71}, "sites": [["Bi", "4i", 0.2009, 0, 0.1305], ["Mo", "4i", 0.3493, 0, 0.7112], ["O", "4i", 0.2487, 0, 0.4589], ["O", "4i", 0.4684, 0, 0.2613], ["O", "8j", 0.1935, 0.3111, 0.1646], ["F", "4i", 0.011, 0, 0.8264]], "relaxed_in": "r²SCAN", "starting_structure": "a calculated one from the Alexandria database", "slab": {"atoms": 42, "thickness_A": 20.4, "surface_cell": {"a": 6.15, "b": 6.15, "gamma": 105.4}}}, "ground_state": {"method": "r²SCAN", "program": "dft", "energy_above_hull_meV_per_atom": 14, "magnetic_order": "none"}, "notes_on_the_results": {"notes": ["The values leave out spin–orbit coupling, which takes the crystal's gap from 3.77 to 3.53 eV, and can move both band edges.", "Another cut of this face gives 0.41 J/m².", "The remaining notes are on the crystal's structure and ground state.", "The crystal lies 14 meV per atom above another structure of this formula, one built by analogy with a form of YMoO₄F, in space group P2_1/c.", "Without spin–orbit coupling, a wide gap in r²SCAN of an oxide of Bi is typically within about 10% of the measured edge of absorption."]}, "run_times": {"this_property": ["The learned potential PET-OMat, first guess at the structure, which DFT may not use (14 atoms): 8 s on 4 vCPUs (AMD EPYC).", "The learned potential PET-OMat, screening and relaxations of candidate slabs, 3 runs (at most 128 atoms): from 93 s (1 face) to 7.1 min (12 faces) on 16 vCPUs (AMD EPYC), summing to 11 min.", "r²SCAN relaxation in a fixed cell, 8 runs (cell with vacuum): from 14 s (28 atoms, 9 k-points, 7 steps) to 45 s (70 atoms, 9 k-points, 7 steps) on 16 vCPUs (AMD EPYC), summing to 3.5 min.", "r²SCAN single point, 7 runs (cell with vacuum): from 12 s (42 atoms, 4 k-points) to 35 s (70 atoms, 12 k-points) on 16 vCPUs (AMD EPYC), summing to 2.5 min.", "r²SCAN single point, 8 runs: from 11 s (14 atoms, 54 k-points) to 37 s (28 atoms, 16 k-points, cell with vacuum) on 4 vCPUs (AMD EPYC), summing to 2.6 min.", "r²SCAN single point with band energies, 4 runs (cell with vacuum): from 25 s (42 atoms, 16 k-points, bands at 13 k-points) to 61 s (70 atoms, 12 k-points, bands at 20 k-points) on 16 vCPUs (AMD EPYC), summing to 2.5 min.", "r²SCAN single point with band energies, 2 runs (14 atoms, bands at 1 k-point): 7 s (3×3×3 k-mesh) and 9 s (30 k-points) on 4 vCPUs (AMD EPYC).", "HSE06 single point with band energies (14 atoms, 3×3×3 k-mesh, bands at 3 k-points): 14 s on 16 vCPUs (AMD EPYC).", "HSE06 single point, 4 runs (4 k-points, cell with vacuum): from 21 s (28 atoms) to 47 s (42 atoms) on 16 vCPUs (AMD EPYC), summing to 2.4 min.", "Together these used 6.2 vCPU-hours.", "These runs were for 4 cuts of its faces together."]}}